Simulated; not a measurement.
{"formula": "KPuH2Br8", "space_group": "P-1", "property": "orbital make-up of the electronic states", "method": {"name": "r²SCAN+rVV10, with Löwdin's projections of the states", "program": "our DFT code", "known_error": "In our tests on 61 crystals, our DFT code and VASP agreed within 0.05 eV on a centre and 1 point on a share nine times in ten, but another choice of orbitals often changes a share by 10 to 60% of itself, and typically moves a centre by 0.1 eV, or by 0.3 for an early metal's d and 0.7 for a metal's p."}, "notes": ["Our DFT code projects the states on free atoms' orbitals, made orthogonal by Löwdin's method, and our own script averages over energy, so counts and shares are approximate.", "A shell's centre is the mean energy of the middle 80% of its filled states, over all its element's atoms, and its marks are the means around their 10% and 90% points. Its count includes its share of the bonds, so a formally empty shell has one too.", "Energies are from the valence-band top, and states are counted down to −12 eV, or −17 for K 3p, Pu 6d and Br 4p. A shell may have gaps between its marks, so its centre is a mean and needn't be a level. Weight in a distant band can pull a mark far out, and the centre too.", "In reality the 5f states of Pu are much changed by spin–orbit coupling and by correlation, which are left out, so their figures are only a rough guide.", "The shares of the highest filled and the lowest empty state are means over any states that are degenerate with them. Those within 0.3 eV can differ, since a flatter band nearby can outweigh that state.", "The rest of the states lies in shells that aren't named, such as most elements' outer s, or in no orbital, as between the atoms. Most metals' empty p shells aren't projected on, so their neighbours' counts and shares take in part of that weight.", "The d shell of Pu is wide enough to take in part of the neighbours' states, so its weight in the filled states can be too high.", "These states are calculated without spin–orbit coupling, which would split Br 4p.", "The remaining notes are on the crystal's structure and ground state.", "A partly filled 5f shell has several states in r²SCAN, and a calculation can end in one that is up to 0.1 eV per atom above the lowest, with another gap and another ranking of the magnetic orders.", "r²SCAN puts the filled 5f levels of plutonium too high and the empty ones too low, so the real gap may be much wider than r²SCAN's, as it was by 1.5 to 2 eV in our tests of three dioxides.", "r²SCAN+rVV10 can choose the wrong magnetic order, or give one to a crystal that really has none."], "caution": "The crystal's structure or ground state is in some doubt; see the notes after the results.", "values": {"filled_shells": {"K 3p": {"electrons_per_atom": 6.0, "centre_eV": -12.01, "lower_mark_eV": -12.0, "upper_mark_eV": -12.0}, "Pu 6d": {"electrons_per_atom": 2.5, "centre_eV": null, "lower_mark_eV": null, "upper_mark_eV": -1.4}, "Pu 5f": {"electrons_per_atom": 4.9, "centre_eV": -1.36, "lower_mark_eV": -1.8, "upper_mark_eV": -0.4}, "H 1s": {"electrons_per_atom": 0.5, "centre_eV": -4.72, "lower_mark_eV": -4.9, "upper_mark_eV": -4.3}, "Br 4p": {"electrons_per_atom": 5.2, "centre_eV": -1.3, "lower_mark_eV": -3.1, "upper_mark_eV": -0.3}}, "shares_within_0.3_eV_of_the_valence_band_top_percent": {"Br 4p": 93, "Pu 5f": 6, "the rest": 1}, "shares_within_0.3_eV_of_the_conduction_band_bottom_percent": {"Pu 5f": 67, "Br 4p": 31, "the rest": 2}, "shares_of_the_highest_filled_state_percent": {"Br 4p": 99, "the rest": 1}, "shares_of_the_lowest_empty_state_percent": {"Pu 5f": 99, "the rest": 1}}, "structure": {"cell": {"a": 6.686, "b": 6.967, "c": 9.131, "alpha": 114.07, "beta": 94.02, "gamma": 101.88}, "sites": [["K", "1a", 0, 0, 0], ["Pu", "1b", 0, 0, 0.5], ["H", "2i", 0.4614, 0.5324, 0.7982], ["Br", "2i", 0.0592, 0.7086, 0.2143], ["Br", "2i", 0.1525, 0.79, 0.6513], ["Br", "2i", 0.3807, 0.2506, 0.5405], ["Br", "2i", 0.5107, 0.7311, 0.9485]], "relaxed_in": "r²SCAN+rVV10", "starting_structure": "a calculated one from the Alexandria database"}, "ground_state": {"method": "r²SCAN+rVV10", "program": "our DFT code", "energy_above_hull_meV_per_atom": 62, "magnetic_order": "antiferromagnetic"}, "notes_on_the_results": {"notes": ["Part of Pu 6d lies far down, among the s bands, which pull its lower mark down to −13.6 eV, and can pull its centre too, which comes out at −4.31 eV, so neither is given as a value.", "The highest energy at which K 3p holds most of the states is −11.95 eV, and the next band begins 6.95 eV above that.", "The remaining notes are on the crystal's structure and ground state.", "The crystal's relaxation moved far from the starting structure.", "The ground state's moments on plutonium are the spins alone, without the orbital moments that spin–orbit coupling brings. The real moments on plutonium, and their order, may be quite different, or they may vanish."]}, "run_times": {"this_property": ["Our DFT code, r²SCAN+rVV10 single point with density of states (24 atoms, 48 k-points, 294-point k-mesh for the density of states, spin-polarised): 7.5 min on 16 vCPUs (Intel Xeon)."]}}